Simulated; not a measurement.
{"material": "amorphous Be₀.₆Zr₀.₄O₁.₄ on 4H-SiC", "family": "amorphous insulators on GaN and silicon carbide", "design": {"channel": "4H-SiC", "host": "Be", "guest": "Zr", "share": 0.4, "nitrogen": 0}, "what": "one cell of amorphous Be₀.₆Zr₀.₄O₁.₄", "formula": "Be30Zr20O70", "method": "Quenched from the melt with the learned potential PET-MAD, which also gave the vibrations, and relaxed with its cell in r²SCAN (our DFT code). The gap with vibrations is from one snapshot, so its difference from the gap at rest is noisy. A gap is at Γ. It passes over one filled level for every 20 anions, and up to as many empty ones that are spread over fewer than ten atoms. The optical permittivity is from r²SCAN in VASP.", "check_against_measurements": {"summary": "Barriers for holes were compared with 18 photoemission values from three groups, mostly of simple oxides on GaN. A change of insulator within one group's values was 0.63 eV off, against 1.03 eV for predicting no change, but among the metal oxides alone it was hardly better than predicting no change. Barriers for electrons failed the same check (1.6 eV off, no better than no change), and oxynitrides, the interface's own dipole and the other properties are unchecked.", "properties": {"barrier for holes": {"bar": "missed, with an error in a change of 0.63 eV, where 0.5 was allowed and predicting no change gives 1.03", "least_change_taken_as_resolved": "0.65 eV"}}, "failed": {"barrier for electrons": "an error in a change of 1.63 eV, against a bar of 0.50 and 1.60 for predicting no change"}}, "known_limit": "Against 12 measured cases on GaN and SiC, ten of this method's conduction edges were within about 0.8 eV, as often high as low. MgO's was about 3 eV too low, and that of an oxide of Al and Ti 1.5 eV too high. So a change in the barrier for electrons between insulators was no better than predicting none.", "caveats": ["By our own rule, a cell is partly crystallised if its cations' strongest Bragg peak is over half a perfect crystal's. Glassy ones have 0.15 to 0.4 of it, and some lie between.", "The hybrid's gaps of these glasses can miss those of real films by about 2 eV either way. Silica's is 9.9 eV against a measured 8.9 (Afanas'ev and Stesmans, 2000), and MgO's barriers on GaN are 2.3 eV for holes and 0.1 for electrons, against a measured 1.2 and 2.8 (Supardan and colleagues, 2019)."], "quench_ps": 15.0, "partly_crystallised": false, "density_g_cm3": 4.248, "optical_permittivity_zz": 3.799, "gap_ev": {"r2scan": 4.332, "hse06": 5.443, "dielectric_dependent_pbe0": 6.346, "dielectric_dependent_pbe0_with_vibrations": 6.201}, "cations": {"Be": {"anions_around": 3.6, "median_bond_angstrom": 1.603}, "Zr": {"anions_around": 6.6, "median_bond_angstrom": 2.132}}, "largest_force_left_ev_angstrom": 0.03, "structure_from_learned_potential": {"lattice_angstrom": [[10.797, 0.0, 0.0], [0.0, 10.797, 0.0], [0.0, 0.0, 10.797]], "sites_fractional": [["Zr", 0.4217, 0.0108, 0.9887], ["Be", 0.26, 0.9145, 0.7456], ["Zr", 0.4279, 0.1603, 0.4397], ["Be", 0.7122, 0.0795, 0.9812], ["Zr", 0.0353, 0.5566, 0.4469], ["O", 0.4351, 0.4682, 0.592], ["O", 0.9517, 0.5885, 0.6219], ["O", 0.5551, 0.258, 0.8196], ["O", 0.6716, 0.181, 0.2817], ["Be", 0.1587, 0.7342, 0.3211], ["O", 0.7504, 0.3303, 0.6926], ["Be", 0.5182, 0.4069, 0.3763], ["O", 0.605, 0.343, 0.4717], ["O", 0.3623, 0.395, 0.9115], ["Zr", 0.127, 0.1942, 0.6209], ["Be", 0.193, 0.3809, 0.1781], ["O", 0.4361, 0.8362, 0.0734], ["Be", 0.2129, 0.3628, 0.4247], ["O", 0.4757, 0.543, 0.3446], ["Zr", 0.2361, 0.2537, 0.9336], ["O", 0.716, 0.1056, 0.7028], ["O", 0.6585, 0.6202, 0.5279], ["O", 0.5417, 0.7857, 0.3267], ["O", 0.1924, 0.5612, 0.6401], ["O", 0.6083, 0.6281, 0.1452], ["O", 0.1941, 0.5694, 0.8793], ["Zr", 0.3435, 0.5049, 0.7522], ["O", 0.4781, 0.0396, 0.2688], ["Zr", 0.2852, 0.7249, 0.9363], ["O", 0.0132, 0.9191, 0.8589], ["O", 0.9086, 0.4485, 0.3539], ["O", 0.543, 0.9544, 0.8447], ["Be", 0.4021, 0.7553, 0.6499], ["O", 0.4129, 0.6147, 0.0092], ["O", 0.8564, 0.9814, 0.3663], ["O", 0.13, 0.7303, 0.478], ["O", 0.823, 0.2277, 0.4797], ["O", 0.3856, 0.6848, 0.7712], ["Be", 0.7127, 0.6689, 0.0421], ["Zr", 0.5186, 0.235, 0.1559], ["O", 0.7651, 0.948, 0.9462], ["Zr", 0.3356, 0.8924, 0.2693], ["Zr", 0.63, 0.4607, 0.6319], ["Be", 0.6474, 0.4816, 0.0929], ["Be", 0.8603, 0.9845, 0.2267], ["Zr", 0.9909, 0.645, 0.0819], ["Be", 0.8333, 0.5302, 0.8723], ["Be", 0.3293, 0.0036, 0.5905], ["Zr", 0.0513, 0.5088, 0.7694], ["O", 0.5871, 0.1035, 0.0399], ["O", 0.0552, 0.1062, 0.4639], ["O", 0.9483, 0.954, 0.1199], ["O", 0.0666, 0.3632, 0.5154], ["Be", 0.5443, 0.6511, 0.2711], ["O", 0.954, 0.6206, 0.8889], ["O", 0.4418, 0.1182, 0.6329], ["Be", 0.6579, 0.8627, 0.8738], ["Be", 0.8264, 0.2241, 0.6245], ["O", 0.361, 0.1922, 0.0737], ["O", 0.9485, 0.1615, 0.6922], ["O", 0.0568, 0.6397, 0.2667], ["O", 0.7941, 0.1819, 0.9188], ["Be", 0.8517, 0.4523, 0.2252], ["Be", 0.5141, 0.3757, 0.8975], ["O", 0.7187, 0.3985, 0.1937], ["Be", 0.3899, 0.4776, 0.0487], ["Be", 0.3852, 0.5604, 0.4806], ["O", 0.7319, 0.9408, 0.1781], ["O", 0.8931, 0.7432, 0.4478], ["O", 0.4205, 0.6977, 0.5247], ["O", 0.5431, 0.4949, 0.8078], ["Zr", 0.8657, 0.0115, 0.7821], ["O", 0.9202, 0.3995, 0.8604], ["Zr", 0.5857, 0.9778, 0.6533], ["O", 0.7463, 0.5884, 0.7522], ["Be", 0.3198, 0.5563, 0.282], ["Be", 0.6854, 0.22, 0.4337], ["O", 0.3487, 0.1315, 0.849], ["Zr", 0.6426, 0.9563, 0.3381], ["Zr", 0.9796, 0.2572, 0.3744], ["O", 0.6398, 0.8532, 0.5198], ["O", 0.3027, 0.4698, 0.1644], ["Be", 0.6415, 0.5964, 0.8602], ["O", 0.1693, 0.3329, 0.7647], ["Be", 0.1755, 0.7002, 0.6083], ["Be", 0.8178, 0.8846, 0.0701], ["O", 0.1261, 0.3506, 0.053], ["Be", 0.0488, 0.8562, 0.7375], ["O", 0.1468, 0.3196, 0.2973], ["Be", 0.6981, 0.233, 0.7928], ["O", 0.14, 0.884, 0.311], ["O", 0.5322, 0.3971, 0.0502], ["O", 0.8982, 0.2304, 0.1934], ["O", 0.0724, 0.144, 0.9592], ["Be", 0.5561, 0.7326, 0.4749], ["O", 0.2772, 0.255, 0.5067], ["O", 0.1304, 0.7668, 0.0401], ["Be", 0.4525, 0.1758, 0.7647], ["O", 0.2724, 0.9136, 0.8924], ["O", 0.7327, 0.8603, 0.7373], ["O", 0.9494, 0.8895, 0.6377], ["O", 0.2619, 0.9878, 0.1222], ["Zr", 0.8001, 0.7214, 0.6072], ["O", 0.9293, 0.4704, 0.1074], ["O", 0.3353, 0.9962, 0.4443], ["Be", 0.7629, 0.2654, 0.221], ["O", 0.2969, 0.7083, 0.2735], ["O", 0.2533, 0.5069, 0.4107], ["Be", 0.515, 0.7125, 0.0448], ["O", 0.2049, 0.0305, 0.6652], ["O", 0.6234, 0.7316, 0.9355], ["O", 0.7255, 0.5333, 0.9745], ["Zr", 0.9482, 0.292, 0.0089], ["O", 0.8332, 0.7387, 0.0836], ["Zr", 0.1048, 0.9608, 0.0235], ["Zr", 0.0067, 0.9028, 0.4461], ["O", 0.3923, 0.8951, 0.6625], ["O", 0.1717, 0.7934, 0.7166], ["O", 0.4414, 0.3013, 0.3132], ["O", 0.6089, 0.0877, 0.4789]]}, "structure_after_r2scan": {"lattice_angstrom": [[10.912, 0.068, 0.005], [0.068, 10.631, 0.056], [0.005, 0.056, 10.834]], "sites_fractional": [["Zr", 0.4229, 0.0093, 0.9882], ["Be", 0.2603, 0.9147, 0.7464], ["Zr", 0.4282, 0.1639, 0.4422], ["Be", 0.7112, 0.0796, 0.981], ["Zr", 0.0204, 0.5662, 0.4448], ["O", 0.4352, 0.4641, 0.5906], ["O", 0.951, 0.5898, 0.6267], ["O", 0.5557, 0.2597, 0.8172], ["O", 0.6725, 0.1771, 0.2837], ["Be", 0.1602, 0.7361, 0.3204], ["O", 0.752, 0.3305, 0.6924], ["Be", 0.5206, 0.4071, 0.3758], ["O", 0.6052, 0.3414, 0.4722], ["O", 0.3633, 0.3957, 0.9114], ["Zr", 0.1262, 0.1981, 0.621], ["Be", 0.1917, 0.3839, 0.1782], ["O", 0.4446, 0.8413, 0.0809], ["Be", 0.2113, 0.3675, 0.4236], ["O", 0.4787, 0.544, 0.3433], ["Zr", 0.2372, 0.2552, 0.9367], ["O", 0.7139, 0.1039, 0.7066], ["O", 0.6605, 0.6164, 0.528], ["O", 0.5474, 0.785, 0.3279], ["O", 0.1911, 0.5599, 0.6407], ["O", 0.6076, 0.6265, 0.1434], ["O", 0.193, 0.5663, 0.8784], ["Zr", 0.3403, 0.4985, 0.7469], ["O", 0.478, 0.0433, 0.2699], ["Zr", 0.2816, 0.7202, 0.9318], ["O", 0.0141, 0.9222, 0.8577], ["O", 0.9028, 0.4521, 0.3512], ["O", 0.5435, 0.9549, 0.8444], ["Be", 0.4017, 0.7541, 0.6484], ["O", 0.4116, 0.618, 0.0107], ["O", 0.8577, 0.9771, 0.3657], ["O", 0.129, 0.7328, 0.4778], ["O", 0.8234, 0.2272, 0.4791], ["O", 0.3807, 0.6803, 0.7678], ["Be", 0.7112, 0.667, 0.0409], ["Zr", 0.5177, 0.2311, 0.1576], ["O", 0.7642, 0.9465, 0.9448], ["Zr", 0.3355, 0.8965, 0.2693], ["Zr", 0.628, 0.4587, 0.6334], ["Be", 0.6459, 0.4787, 0.0912], ["Be", 0.8611, 0.9824, 0.2262], ["Zr", 0.9886, 0.6464, 0.0832], ["Be", 0.8342, 0.5294, 0.8733], ["Be", 0.3311, 0.0062, 0.5921], ["Zr", 0.051, 0.5095, 0.771], ["O", 0.5864, 0.103, 0.0384], ["O", 0.0549, 0.1049, 0.4638], ["O", 0.9474, 0.9502, 0.1187], ["O", 0.0618, 0.3657, 0.515], ["Be", 0.5473, 0.6513, 0.27], ["O", 0.9531, 0.6213, 0.8908], ["O", 0.4428, 0.1216, 0.634], ["Be", 0.6584, 0.8624, 0.8737], ["Be", 0.8315, 0.2289, 0.6227], ["O", 0.3617, 0.1924, 0.0751], ["O", 0.9482, 0.162, 0.6902], ["O", 0.0582, 0.6438, 0.2657], ["O", 0.7928, 0.1839, 0.9213], ["Be", 0.8478, 0.4515, 0.2225], ["Be", 0.5138, 0.3774, 0.8974], ["O", 0.7186, 0.395, 0.1913], ["Be", 0.3911, 0.4778, 0.0492], ["Be", 0.3871, 0.5598, 0.4785], ["O", 0.7332, 0.9437, 0.1778], ["O", 0.895, 0.7334, 0.4479], ["O", 0.4251, 0.6977, 0.5245], ["O", 0.5425, 0.4974, 0.8073], ["Zr", 0.8637, 0.0089, 0.7797], ["O", 0.9225, 0.3976, 0.8614], ["Zr", 0.5856, 0.9767, 0.6539], ["O", 0.7465, 0.588, 0.7533], ["Be", 0.321, 0.5562, 0.2817], ["Be", 0.6862, 0.2177, 0.4355], ["O", 0.3498, 0.1337, 0.8495], ["Zr", 0.6438, 0.9578, 0.3375], ["Zr", 0.9796, 0.2588, 0.374], ["O", 0.6417, 0.8513, 0.5211], ["O", 0.3031, 0.4698, 0.1639], ["Be", 0.6414, 0.595, 0.8596], ["O", 0.1716, 0.3323, 0.764], ["Be", 0.1733, 0.6998, 0.6076], ["Be", 0.8156, 0.8843, 0.0701], ["O", 0.1257, 0.3525, 0.0547], ["Be", 0.0489, 0.8586, 0.7366], ["O", 0.1437, 0.3243, 0.2981], ["Be", 0.6984, 0.2324, 0.7923], ["O", 0.1401, 0.8888, 0.3107], ["O", 0.5312, 0.3965, 0.0495], ["O", 0.898, 0.2273, 0.1963], ["O", 0.075, 0.1452, 0.9615], ["Be", 0.559, 0.7315, 0.4744], ["O", 0.2732, 0.2553, 0.505], ["O", 0.1296, 0.7633, 0.0378], ["Be", 0.453, 0.1772, 0.7659], ["O", 0.273, 0.9118, 0.8926], ["O", 0.7326, 0.8582, 0.7377], ["O", 0.949, 0.8886, 0.6372], ["O", 0.2606, 0.9874, 0.1202], ["Zr", 0.7984, 0.7191, 0.609], ["O", 0.928, 0.4701, 0.1075], ["O", 0.3378, 0.9977, 0.4468], ["Be", 0.7628, 0.2604, 0.2215], ["O", 0.2974, 0.711, 0.2733], ["O", 0.26, 0.5076, 0.4103], ["Be", 0.5149, 0.7139, 0.0449], ["O", 0.2074, 0.0333, 0.666], ["O", 0.622, 0.7309, 0.9346], ["O", 0.7251, 0.5298, 0.9733], ["Zr", 0.9489, 0.2901, 0.011], ["O", 0.8287, 0.7362, 0.084], ["Zr", 0.1042, 0.9589, 0.0243], ["Zr", 0.0096, 0.9057, 0.4456], ["O", 0.393, 0.8951, 0.6649], ["O", 0.1708, 0.7942, 0.7157], ["O", 0.4433, 0.3031, 0.3133], ["O", 0.6097, 0.0869, 0.4806]]}, "run_times": ["r²SCAN and HSE06 on the channel's crystal in our DFT code (8 atoms): 8 s on 16 vCPUs (Intel Xeon).", "melt, quench and vibrations of the glass with PET-MAD, 6 runs (120 atoms): 2,564 to 3,360 s each on 4 vCPUs (AMD EPYC).", "r²SCAN relaxation of the glass in our DFT code, 6 runs (120 atoms): 174 to 343 s each on 16 vCPUs (AMD EPYC, Intel Xeon).", "levels of the glass in our DFT code, once with HSE06 and twice with dielectric-dependent PBE0, 6 runs (120 atoms): 174 to 747 s each on 16 vCPUs (AMD EPYC, Intel Xeon).", "melt and quench of the insulator on the channel with PET-MAD, 10 runs (288 atoms): 1,456 to 3,113 s each on 16 vCPUs (AMD EPYC).", "r²SCAN relaxation of the stack in our DFT code, 10 runs (384 atoms): 166 to 256 s each on 16 vCPUs (AMD EPYC, Intel Xeon)."]}